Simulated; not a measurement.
{"formula": "Y2S3", "space_group": "Pnma", "property": "point defect", "of": {"defect": "Tm on Y's site", "site": ["Y", "4c", 0.0099, 0.25, 0.1869]}, "method": {"name": "HSE06 supercell at one k-point, with the atoms held where r²SCAN left them after a search in PBEsol, and corrected for its size, with the 4f electrons of Tm held in the core, as many as Tm³⁺ has", "program": "VASP 6.6.1, with our DFT code for the band gap and the permittivities, and pydefect 0.10.1 for the correction", "known_error": "This sort of defect wasn't checked systematically, but donors' levels deeper than 0.1 eV were 0.3 eV from measured ones on average, and anion vacancies' 0.5 eV; any level at which the 4f shell of Tm gains or loses an electron is missing, and so is any charge that needs one; it binds localised holes less deeply than our study in r²SCAN, by up to 2 eV in the widest gaps."}, "notes": ["The 4f electrons of Tm are held in the core, so any band edge, level or trapping that they would bring is left out.", "An electron that might trap itself beside it wasn't sought. Only the nearest neighbours are listed, so longer bonds may be left out.", "The remaining notes are on the crystal's structure and ground state.", "A real form can lie above another if it is made at high pressure or temperature. DFT can also misrank two forms, as r²SCAN puts rutile above anatase, and hcp Co above bcc."], "caution": "The crystal's structure or ground state is in some doubt; see the notes after the results.", "values": {"host_band_gap_eV": 1.45, "stable_charges": [0], "transition_levels": []}, "structure": {"cell": {"a": 10.638, "b": 3.872, "c": 10.512}, "sites": [["Y", "4c", 0.0099, 0.25, 0.1869], ["Y", "4c", 0.1916, 0.25, 0.5046], ["S", "4c", 0.1188, 0.25, 0.9445], ["S", "4c", 0.273, 0.25, 0.1949], ["S", "4c", 0.4535, 0.25, 0.8729]], "relaxed_in": "r²SCAN", "starting_structure": "a calculated one from the Materials Project"}, "ground_state": {"method": "r²SCAN", "program": "our DFT code", "energy_above_hull_meV_per_atom": 17, "magnetic_order": "none"}, "notes_on_the_results": {"notes": ["Charges from +2 to −2 were calculated, in a supercell of 60 atoms whose images lie 10.5 Å apart. There, at one mean-value k-point, away from Γ, VASP relaxed 17 defect structures with PBEsol, and then, with r²SCAN, the best at each charge that the defect held. A relaxation stops, often at its first step in the second functional, once it is predicted to gain under 4 meV more in the first or 8 meV in the second, and that gain is counted. One that runs out of steps may have up to 50 meV left. The size correction (after Kumagai and Oba) uses a static permittivity of 16.5 to 18.2 by axis. Of two sites it is on the one that is lowest at a charge of 0, by 0.07 eV in PBEsol. Its other charges were started only there, and on another site its levels may differ.", "VASP then ran HSE06 on three of the defect's structures and on the perfect cell, with the atoms held. Those are the states that were stable in r²SCAN or might become so, and the hybrid hasn't tested any other charge. The valence-band top is the perfect cell's highest level, moved by r²SCAN's step from its k-point to the true top, and the gap of 1.5 eV is HSE06's by our DFT code.", "The defect is neutral at every Fermi level, with no level found in the gap. No positive state was found to be stable in the gap (though the crossing (+1/0) lies only 0.07 eV inside the valence band). No negative state was found to be stable in the gap.", "Counting from the valence-band top, the study from r²SCAN's energies, in the same gap, has (+1/0) at 0.03 eV. That study's energy at a charge of +1 isn't plain r²SCAN's, whose self-interaction tends to spread a carrier. The trapped hole's energy is taken from its orbital, as calculated in the same structure without that carrier.", "At a charge of 0, it has 7 S at 2.72 to 2.79 Å, where Y had 7 S at 2.74 to 2.81 Å.", "The remaining notes are on the crystal's structure and ground state.", "The crystal lies 17 meV per atom above another structure of this formula, one built by analogy with a form of Tm₂S₃, in space group Ia-3.", "Another structure of this formula, a measured one (COD 4030479) in space group P2_1/m, lies 7 meV per atom below the crystal.", "At its size, the gap in r²SCAN is typically 20 to 40% too narrow, by our tests, and can be under half the real one."]}, "run_times": {"this_property": ["Our DFT code, r²SCAN single point (20 atoms, 24 k-points): 11 s on 4 vCPUs (Intel Xeon).", "Our DFT code, HSE06 single point (20 atoms, 32 k-points): 57 s on 32 vCPUs (Intel Xeon).", "Our DFT code, r²SCAN single point with band energies (20 atoms, 48 k-points, bands at 4 k-points): 18 s on 4 vCPUs (Intel Xeon).", "Our DFT code, r²SCAN DFPT Γ-point phonons, permittivity and Born charges with their ground state (20 atoms, 72 k-points, further k-points of its own for the field's response): 2.7 min on 16 vCPUs (AMD EPYC).", "pydefect, finite-size charge corrections, 21 runs: 2 to 6 s each on 4 vCPUs, summing to 67 s.", "Its runs, timed or not, include those on the perfect crystal, and the semilocal search for the defect's structures."]}}